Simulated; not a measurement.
{"formula": "LaNbO4", "space_group": "C2/c", "property": "Raman spectrum", "method": {"name": "harmonic modes at Γ, from force constants, Born charges and Raman tensors by perturbation theory in r²SCAN, with Placzek's formula for a powder's areas at 532 nm and 300 K, off resonance", "program": "The DFT code, with our own scripts for the modes, their symmetries and their areas", "known_error": "In our tests on 40 insulators, half of 110 measured Raman lines were met within 1.4%, and nine in ten within 7%; the line of largest area was the one that is measured strongest in 8 of 10 crystals (whose spectra we took from memory), and no efficiency was set against a measured one."}, "notes": ["Strongest means of largest area. Widths aren't calculated, and a narrow line may stand taller.", "The remaining notes are on the crystal's structure and ground state.", "In a wide-gap oxide of Ti, V, Nb, Ta, Mo or W, the gap in r²SCAN is typically 0 to 15% below the measured edge of absorption, by our tests."], "caution": "Some of these results are doubtful; see the notes after them.", "values": {"lines_allowed_by_symmetry": 18, "strongest_line_cm-1": 803, "strongest_line_percent_of_area": 23, "strongest_line_efficiency_1e-9_per_cm_per_sr": 320, "total_efficiency_1e-9_per_cm_per_sr": 1400, "lines": [{"frequency_cm-1": 101, "symmetry": "Ag", "area_percent_of_strongest": 70, "kinetic_energy_and_motion": "Nb 57%, O 26%, La 17%; shifts NbO₄ groups"}, {"frequency_cm-1": 221, "symmetry": "Ag", "area_percent_of_strongest": 23, "kinetic_energy_and_motion": "O 92%; turns NbO₄ groups"}, {"frequency_cm-1": 312, "symmetry": "Ag", "area_percent_of_strongest": 64, "kinetic_energy_and_motion": "O 98%; bends NbO₄ groups"}, {"frequency_cm-1": 321, "symmetry": "Ag", "area_percent_of_strongest": 81, "kinetic_energy_and_motion": "O 92%; bends NbO₄ groups"}, {"frequency_cm-1": 385, "symmetry": "Bg", "area_percent_of_strongest": 18, "kinetic_energy_and_motion": "O 96%; bends NbO₄ groups"}, {"frequency_cm-1": 411, "symmetry": "Ag", "area_percent_of_strongest": 12, "kinetic_energy_and_motion": "O 98%; bends NbO₄ groups"}, {"frequency_cm-1": 666, "symmetry": "Bg", "area_percent_of_strongest": 13, "kinetic_energy_and_motion": "O 81%, Nb 18%; stretches Nb–O antisymmetrically"}, {"frequency_cm-1": 803, "symmetry": "Ag", "area_percent_of_strongest": 100, "kinetic_energy_and_motion": "O 97%; stretches Nb–O symmetrically"}], "other_lines_cm-1": [110, 123, 161, 171, 195, 277, 335, 396, 628, 667], "optical_modes_by_where_symmetry_allows_them": {"Raman": "8Ag + 10Bg", "infrared": "7Au + 8Bu"}, "mean_electronic_permittivity": 4.41}, "structure": {"cell": {"a": 7.4, "b": 11.562, "c": 5.24, "beta": 131.51}, "sites": [["La", "4e", 0, 0.1287, 0.25], ["Nb", "4e", 0, 0.6069, 0.25], ["O", "8f", 0.1496, 0.2949, 0.6601], ["O", "8f", 0.2385, 0.4665, 0.1791]], "relaxed_in": "r²SCAN", "starting_structure": "a measured one from the Crystallography Open Database"}, "measured": ["The measured highest Raman-active phonon that isn't an LO mode is 803 cm⁻¹, at room temperature, by Raman spectroscopy, on a polycrystal (Kumar et al., arXiv:2307.00454, 2023).", "A measured frequency includes anharmonicity, which a harmonic one leaves out, and a mode that the measurement doesn't see can lie higher."], "ground_state": {"method": "r²SCAN", "program": "dft", "energy_above_hull_meV_per_atom": 0, "magnetic_order": "none"}, "notes_on_the_results": {"notes": ["Of the 18 lines, 8 are described in full. What is described has about 88% of the area, and takes in the 8 strongest.", "The line at 321 cm⁻¹ is 81% as strong as the strongest, so a small error could make them change places.", "A separate calculation of its harmonic spectrum, by frozen waves, found no imaginary mode at its own wavevectors."]}, "run_times": {"this_property": ["r²SCAN DFPT Γ-point phonons, permittivity and Born charges with their ground state (12 atoms, 60 k-points, 96-point k-mesh for the field's response in a reduced basis): 3.0 min on 16 vCPUs (AMD EPYC).", "r²SCAN DFPT Raman tensors and χ⁽²⁾ with their ground state (12 atoms, 3×3×3 k-mesh, 4×4×4 k-mesh for the field's response in a reduced basis): 9.4 min on 16 vCPUs (AMD EPYC).", "Together these used 3.3 vCPU-hours."]}}